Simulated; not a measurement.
{"formula": "Na4Mn3ZrSe8", "space_group": "R-3m", "property": "magnetic ground state among collinear orders", "method": {"name": "r²SCAN", "program": "dft", "known_error": "On metals of V to Ni other than oxides and halides in our tests, it told rightly whether a magnet has a net moment or is an antiferromagnet in 82 of 96, made strong magnets' net moments 14% too large on average, and gave moments to 13 of 22 that have no magnetic order. Its competing phases and elements may have used any of our builds. Put on one zero, their energies agreed within 0.13 meV per atom in nine of ten, but about one magnetic run in fifty ended in another state."}, "notes": ["The moments are spins alone, and a site's is that within a sphere whose radius is about 0.4 of its atom's shortest bond.", "A label such as Se1 counts that element's sites, in the structure's order.", "The polarisation is averaged over about 0.1 eV.", "Without a U, r²SCAN can turn an insulating sulfide or selenide with moments into a metal, as r²SCAN did GaV₄S₈ in our tests, though most such metals had no gap in HSE06 either.", "r²SCAN can give a metal moments that are too large, or that the real one lacks, and can choose the wrong order."], "caution": "Some of these results are doubtful; see the notes after them.", "structure": {"cell": {"a": 7.715, "c": 20.673}, "sites": [["Na", "3a", 0, 0, 0], ["Na", "9e", 0.5, 0, 0], ["Mn", "9d", 0.5, 0, 0.5], ["Zr", "3b", 0, 0, 0.5], ["Se", "6c", 0, 0, 0.2341], ["Se", "18h", 0.1658, 0.8342, 0.0942]], "relaxed_in": "r²SCAN", "starting_structure": "a calculated one from the Alexandria database"}, "values": {"magnetic_order": "ferromagnetic", "kind_of_order_is_decided_in_this_method": true, "net_moment_μB_per_formula_unit": 13.0, "magnetisation_T": 0.43, "site_moments_μB": {"Mn": 4.16, "Zr": 0.07, "Se1": -0.08, "Se2": -0.03}, "spin_polarisation_at_fermi_level_percent": 100, "whole_band_gap_of_the_insulating_spin_eV": 1.55, "list_of_orders": [{"order": "parallel spins", "energy_meV_per_magnetic_atom": 0}, {"order": "spins opposed in none of the Mn–Mn pairs at 3.86 Å and half at 7.24 Å", "energy_meV_per_magnetic_atom": 5.3}, {"order": "spins opposed in none of the Mn–Mn pairs at 3.86 Å and all at 7.24 Å", "energy_meV_per_magnetic_atom": 10.1}, {"order": "spins opposed in 2/3 of the Mn–Mn pairs at 3.86 Å and 2/3 at 7.24 Å", "energy_meV_per_magnetic_atom": 17.5}]}, "ground_state": {"method": "r²SCAN", "program": "dft", "energy_above_hull_meV_per_atom": 17}, "notes_on_the_results": {"notes": ["By their coarse meshes of k-points, the list's energies can be several meV off.", "This is the lowest state found from seven collinear starts. The list's distances and energies, per Mn, are from rougher runs with fewer k-points, on the structure relaxed from parallel spins. With the full k-points, and relaxed only where that promised a gain, the best other state of short period (spins opposed in none of the pairs at 3.86 Å and all at 7.24 Å) lies 10.9 meV per Mn higher. An order that turns over less often, as with two layers up and two down, or unevenly, as with one spin in four, lies closer to parallel spins, at +5.4 meV per Mn with the full k-points, but isn't counted as the best other state. The list leaves out further states, from +24 up.", "The ground state's Fermi level lies about 0.5 eV below a gap of about 0.6 eV, with 2 holes between them for every 16 atoms. It is a half-metal, with its gap in the minority spin."]}}